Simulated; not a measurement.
{"formula": "CuGaTe2", "space_group": "P3m1", "property": "Seebeck coefficient against doping and temperature", "of": {"carriers": "electrons"}, "method": {"name": "Boltzmann equation at a constant relaxation time, on HSE06's bands with spin–orbit coupling", "program": "The DFT code and BoltzTraP2 26.3.1", "known_error": "In our tests on five undoped semimetals at 300 K, it had the wrong sign in two, and missed the measured coefficients by 8 to 79 μV/K, while it gave another, Fe₂VAl, a false gap of about 1 eV. In later tests with the DFT code on ScAs and WSi₂, whose bands overlap by over 1 eV, it had the right signs, and missed their small coefficients by up to 7 μV/K. Our only test on a doped crystal whose bands overlap by over 0.1 eV in r²SCAN was Cu₃SbSe₄, which is really a semiconductor, and there it missed measured coefficients by up to 370 μV/K. Our tests had bands that were fitted to HSE06's levels at fewer k-points."}, "notes": ["Each mass is that of one parabolic band with as many electrons and the same conductivity or Seebeck coefficient. Those are of the electrons alone, and count the undoped crystal's own among them.", "The values without an axis are for grains of all orientations side by side.", "While one sign of carrier conducts, the coefficient depends on how the relaxation time changes with energy, and not on its length. The second set of values has scattering in proportion to the density of states, which in doped crystals missed measurements by more, nearly always falling short, and sometimes had the wrong sign. Among undoped semimetals it had the measured sign in CoSi, NbP, NbAs, TaAs and ScAs, but on r²SCAN's bands not in Fe₂VAl.", "Doping only moves the Fermi level in the static crystal's bands, which is crude at 10²¹ per cm³. Phonon drag and polarons are left out, and whether the crystal can be so doped or so heated isn't calculated.", "The remaining notes are on the crystal's structure and ground state.", "r²SCAN+rVV10 puts Cu's and Ag's filled d levels too high, so such a compound's gap is typically 0.6 to 1.1 eV too narrow, and can close."], "caution": "Some of these results are doubtful; see the notes after them.", "structure": {"cell": {"a": 4.24, "c": 6.964}, "sites": [["Cu", "1a", 0, 0, 0], ["Ga", "1b", "1/3", "2/3", 0.4562], ["Te", "1a", 0, 0, 0.626], ["Te", "1b", "1/3", "2/3", 0.0898]], "relaxed_in": "r²SCAN+rVV10", "starting_structure": "a calculated one from the Alexandria database"}, "values": {"net_doping_per_cm3": [1e+18, 1e+19, 1e+20, 1e+21], "seebeck_coefficient_microvolt_per_K": {"300 K": [-26, -39, -61, -43], "600 K": [-32, -41, -97, -81], "900 K": [-56, -62, -109, -110]}, "seebeck_coefficient_with_scattering_by_density_of_states_microvolt_per_K": {"300 K": [-13, -22, -56, -9], "600 K": [-31, -34, -44, -14], "900 K": [-27, -28, -35, -22]}, "seebeck_coefficient_by_axis_microvolt_per_K": {"a": {"300 K": [-40, -52, -59, -47], "600 K": [-30, -40, -99, -88], "900 K": [-49, -56, -111, -118]}, "c": {"300 K": [4, -10, -67, -28], "600 K": [-36, -43, -90, -56], "900 K": [-75, -79, -105, -80]}}, "conductivity_over_relaxation_time_1e18_per_ohm_m_s": {"300 K": [5.5, 5.7, 11, 74], "600 K": [8.9, 9.1, 12, 72], "900 K": [13, 13, 16, 70]}, "conductivity_over_relaxation_time_by_axis_1e18_per_ohm_m_s": {"a": {"300 K": [5.6, 5.9, 12, 85], "600 K": [9.4, 9.6, 13, 84], "900 K": [15, 15, 18, 82]}, "c": {"300 K": [5.3, 5.2, 9.4, 52], "600 K": [7.9, 8.0, 11, 49], "900 K": [10, 11, 13, 45]}}, "undoped_seebeck_coefficient_microvolt_per_K": {"300 K": -24, "600 K": -31, "900 K": -55}, "undoped_seebeck_coefficient_with_scattering_by_density_of_states_microvolt_per_K": {"300 K": -12, "600 K": -30, "900 K": -27}, "undoped_seebeck_coefficient_by_axis_microvolt_per_K": {"a": {"300 K": -39, "600 K": -29, "900 K": -48}, "c": {"300 K": 6, "600 K": -35, "900 K": -75}}, "undoped_conductivity_over_relaxation_time_1e18_per_ohm_m_s": {"300 K": 5.5, "600 K": 8.9, "900 K": 13}, "undoped_conductivity_over_relaxation_time_by_axis_1e18_per_ohm_m_s": {"a": {"300 K": 5.6, "600 K": 9.4, "900 K": 15}, "c": {"300 K": 5.3, "600 K": 7.9, "900 K": 10}}, "undoped_carriers_of_each_sign_per_cm3": {"300 K": 2.2e+19, "600 K": 4.7e+19, "900 K": 8.6e+19}, "fermi_level_above_the_conduction_band_bottom_eV": {"300 K": [0.02, 0.03, 0.1, 0.37], "600 K": [0.02, 0.02, 0.09, 0.35], "900 K": [0.02, 0.02, 0.07, 0.33]}, "conductivity_mass_in_electron_masses": {"300 K": [0.22, 0.22, 0.27, 0.38], "600 K": [0.27, 0.27, 0.29, 0.39], "900 K": [0.31, 0.32, 0.33, 0.41]}, "seebeck_mass_in_electron_masses": {"300 K": [0.6, 0.6, 0.53, 1.4], "600 K": [0.63, 0.64, 0.68, 1.4], "900 K": [0.82, 0.83, 0.88, 1.4]}, "highest_power_factor_over_relaxation_time_1e10_W_per_m_K2_s": {"300 K": 14, "600 K": 47, "900 K": 84}, "doping_at_that_power_factor_per_cm3": {"300 K": 1e+21, "600 K": 1e+21, "900 K": 1e+21}, "seebeck_coefficient_at_that_power_factor_microvolt_per_K": {"300 K": -43, "600 K": -81, "900 K": -110}, "with_a_coefficient_of_at_least_100_microvolt_per_K": {"highest_power_factor_over_relaxation_time_1e10_W_per_m_K2_s": {"600 K": 40}, "doping_at_that_power_factor_per_cm3": {"600 K": 5e+20}, "seebeck_coefficient_at_that_power_factor_microvolt_per_K": {"600 K": -100}}, "overlap_of_these_bands_eV": 0.07}, "ground_state": {"method": "r²SCAN+rVV10", "program": "dft", "energy_above_hull_meV_per_atom": 76, "magnetic_order": "none"}, "notes_on_the_results": {"notes": ["HSE06's levels were calculated at every k-point. A rough fit to them, from r²SCAN's bands, served only to choose the first of those k-points.", "The bands have an overlap of 0.07 eV, against an overlap of 0.18 eV in r²SCAN with spin–orbit coupling. A narrow gap or an overlap can change much with the method, and these results with it.", "Within 0.3 eV of their bottom, the conduction bands have minima at a point near k = (0.05, 0.04, 0) (one valley, in one spin–orbit branch) and at a point near k = (0.41, 0, 0.32) (6 valleys, 0.17 eV higher). Here k is in the reciprocal axes of the conventional cell. Valleys with a barrier of under 15 meV between them count as one. Where the coupling parts the spins, a valley that is named for a point may lie beside it. Where two bands cross, the interpolation can make the crossing look like a valley.", "The sums count the calculated bands' states within 1.2 eV of the band edges, with BoltzTraP2's limit on the Fermi function's argument (fd._FD_XMAX) set to 60. For the second set, our script finds the mean squared velocity at each energy in bins of 0.005 meV, on up to eight randomly shifted k-meshes.", "BoltzTraP2 interpolated the bands from 345 k-points that symmetry leaves distinct, and misses further points near the edges by about 2 meV. As a check, the sums were repeated with those further points in the interpolation, and on a coarser mesh of the interpolated bands, each time with other random shifts. That changes the given tables of Seebeck coefficients and conductivities by 1% or less, with a coefficient's size taken as at least 86 μV/K and at most 500.", "If the real crystal has a gap, even HSE06 may leave it too narrow or closed, since the structure was relaxed without one, which can move the bonds that set it.", "The undoped crystal's own electrons and holes change the coefficient by 10 μV/K or more up to 10²⁰ per cm³ at 300 K, up to 10²⁰ at 600 K and up to 10²⁰ at 900 K, and the second set's often at heavier doping and lower temperature too. Those values hang on the overlap, and on giving electrons and holes the same relaxation time.", "The undoped values hang on the overlap, and the coefficient above all on the assumption that electrons and holes have the same relaxation time.", "The highest power factor is sought among the dopings of 10¹⁷ to 10²¹ per cm³ that give the coefficient the carriers' own sign, and leave the Fermi level within 0.5 eV of the overlap. At 300, 600 and 900 K it is still rising at one of those limits. At 300 and 600 K its coefficient is under 100 μV/K in size, so the carriers' own conduction of heat would leave a poor thermoelectric.", "The remaining notes are on the crystal's structure and ground state.", "The crystal lies 76 meV per atom above another structure of this formula, a measured one (COD 1542204) in space group I-42d."]}, "run_times": {"this_property": ["r²SCAN single point, 2 runs (4 atoms): 5 s (108 k-points) and 66 s (2,304 k-points) on 4 vCPUs (Intel Xeon).", "r²SCAN single point with band energies, 3 runs (4 atoms, 450 k-points): from 9 s (bands at 24 k-points) to 46 s (bands at 231 k-points) on 4 vCPUs (Intel Xeon), summing to 66 s.", "r²SCAN single point with band energies (4 atoms, 450 k-points, bands at 824 k-points): 10 s on 16 vCPUs (AMD EPYC).", "r²SCAN+SOC single point with band energies, 8 runs (4 atoms, 576 k-points): from 7 s (bands at 12 k-points) to 39 s (bands at 125 k-points) on 16 vCPUs, summing to 1.7 min.", "Gaussian-process model of a hybrid's correction to the bands, 5 runs: 2 s each on 4 vCPUs (Intel Xeon), summing to 10 s.", "HSE06+SOC single point with band energies, 4 runs (4 atoms, 75 k-points, light settings): from 56 s to 1.9 min (both of those: bands at 15 k-points) on 16 vCPUs, summing to 6.2 min.", "HSE06+SOC single point with band energies, 5 runs (4 atoms, 75 k-points, light settings): from 31 s (bands at 1 k-point) to 8.8 min (bands at 178 k-points) on 16 vCPUs (Intel Xeon), summing to 26 min.", "BoltzTraP2, band interpolation and Boltzmann transport, 3 runs (4 atoms, 8 bands): from 65 s (373 irreducible k-points) to 87 s (345 irreducible k-points) on 4 vCPUs (Intel Xeon), summing to 3.8 min.", "BoltzTraP2, band interpolation and search for valleys (4 atoms, 8 bands, 345 irreducible k-points): 44 s on 4 vCPUs (Intel Xeon).", "Together these used 9.4 vCPU-hours."]}}